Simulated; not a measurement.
{"formula": "Ba2AgAu6Sn", "space_group": "C2/m", "property": "plasma frequency and Fermi velocity", "method": {"name": "r²SCAN", "program": "The DFT code and BoltzTraP2 26.3.1", "known_error": "In our tests on 28 metals, its plasma frequencies missed the measured ones by 13% in the median and were mostly too high, most of all in the magnets Fe and FeSn, at 1.7 and 2.6 times the measured."}, "notes": ["BoltzTraP2 interpolated the bands from 1707 irreducible k-points. The sums over the Fermi surface are at 300 K, without spin–orbit coupling. The plasma frequency is Drude's, unscreened. All electrons are taken to have one mean free path λ, which isn't calculated. Correlations that make electrons heavier are left out."], "values": {"plasma_frequency_eV": 3.04, "rms_fermi_velocity_1e5_m_per_s": 5.24, "resistivity_times_mean_free_path_1e-16_ohm_m2": 29.9, "lowest_plasma_frequency_eV": 2.04, "highest_plasma_frequency_eV": 3.63, "resistivity_times_mean_free_path_along_best_axis_1e-16_ohm_m2": 22.1, "resistivity_times_mean_free_path_along_worst_axis_1e-16_ohm_m2": 58.6}, "structure": {"cell": {"a": 13.399, "b": 5.655, "c": 9.446, "beta": 133.07}, "sites": [["Ba", "4i", 0.2578, 0, 0.8029], ["Ag", "2a", 0, 0, 0], ["Au", "4i", 0.2456, 0, 0.3957], ["Au", "8j", 0.0099, 0.2472, 0.2609], ["Sn", "2d", 0, 0.5, 0.5]], "relaxed_in": "r²SCAN", "starting_structure": "a calculated one from the Alexandria database"}, "ground_state": {"method": "r²SCAN", "program": "dft", "energy_above_hull_meV_per_atom": 80, "magnetic_order": "none"}, "notes_on_the_results": {"notes": ["The plasma frequency is 3.63 eV at 16° from c, 3.22 along b and 2.04 at 16° from the normal to the bc plane, with a root mean square of 3.04. On their own k-mesh, these sums have 0.34 states per eV and atom at the Fermi level.", "The resistivity times λ is 22.1 × 10⁻¹⁶ Ω m² at 17° from c, 26.4 along b and 58.6 at 17° from the normal to the bc plane, with a harmonic mean of 29.9."]}, "run_times": {"this_property": ["r²SCAN single point with band energies, 8 runs (10 atoms, 180 k-points): from 21 s (bands at 320 k-points) to 41 s (bands at 86 k-points) on 16 vCPUs, summing to 3.9 min.", "BoltzTraP2, band interpolation and Boltzmann transport, 4 runs (10 atoms, 4 bands): from 3 s (86 irreducible k-points) to 19 s (1,707 irreducible k-points) on 4 vCPUs (AMD EPYC), summing to 30 s.", "Together these used 65 vCPU-minutes."]}}